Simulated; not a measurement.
{"formula": "Th8Tc3Te4S", "space_group": "R-3m", "property": "pair of antisites", "of": {"defect": "two of Tc, Te and Th on each other's sites", "charge": 0}, "method": {"name": "r²SCAN+rVV10 supercell, relaxed in a fixed cell", "program": "dft", "known_error": "It wasn't checked against measurement; in our tests larger cells changed it by up to 0.52 eV, and may change it by more where the two atoms aren't neighbours or leave their sites."}, "notes": ["An element's sites are numbered in the order in which the structure lists them.", "The values leave out spin–orbit coupling."], "structure": {"cell": {"a": 8.404, "c": 22.747}, "sites": [["Th", "6c", 0, 0, 0.234], ["Th", "18h", 0.1581, 0.8419, 0.0992], ["Tc", "9d", 0.5, 0, 0.5], ["Te", "3a", 0, 0, 0], ["Te", "9e", 0.5, 0, 0], ["S", "3b", 0, 0, 0.5]], "relaxed_in": "r²SCAN+rVV10", "starting_structure": "a calculated one from the Alexandria database"}, "values": {"energy_to_exchange_two_nearby_atoms_eV": null}, "ground_state": {"method": "r²SCAN+rVV10", "program": "dft", "energy_above_hull_meV_per_atom": 17, "magnetic_order": "none"}, "notes_on_the_results": {"notes": ["Its energy isn't settled. A pair that lies 2.97 eV above the cheapest fails a check. Of the 33 atoms over 5.1 Å away, it moves 1 by more than the 0.5 Å that is allowed. The largest such move is Tc's 0.77 Å, so the supercell may be too small for it, or the crystal unstable. With both atoms back on their own sites, the supercell doesn't return to the crystal's state, but stays 0.39 eV above it. In a supercell of 64 atoms that repeats every 12.3 Å, the calculation gave 1.05 eV for the exchange of Tc–Te1 (4.50 Å). A lone swap's energy in this crystal may be very different, so nothing here counts as a value. A learned potential (PET-OMat) gave DFT its first guess. Tc–Th1 (2.87 Å), Tc–Th2 (2.82 Å) and Te2–Th2 (3.36 Å) don't count, since on relaxing one of the two atoms goes back to its own site."]}, "run_times": {"this_property": ["The learned potential PET-OMat, relaxations of a supercell with an antisite pair, 2 runs (64 atoms): 45 s (9 defect positions) and 84 s (7 defect positions) on 16 vCPUs.", "r²SCAN+rVV10 relaxation in a fixed cell, 14 runs (64 atoms, 3×3×3 k-mesh): from 2.6 min (5 steps) to 20 min (23 steps) on 16 vCPUs, summing to 95 min.", "r²SCAN+rVV10 single point, 28 runs: from 13 s (16 atoms, 432 k-points) to 33 min (64 atoms, 3×3×3 k-mesh, spin-polarised) on 16 vCPUs, summing to 5.6 h.", "r²SCAN+rVV10 single point (16 atoms, 108 k-points): 68 s on 4 vCPUs (Intel Xeon).", "Together these used 116 vCPU-hours.", "Its runs, timed or not, include those on the perfect crystal."]}}